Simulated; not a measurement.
{"formula": "Zr2ON2", "space_group": "P1", "property": "refractive index and optical absorption", "method": {"name": "r²SCAN by independent particles, moved to HSE06's gap, without excitons, local fields, phonons or spin–orbit coupling", "program": "dft", "known_error": "In our tests on 54 crystals with direct gaps over 1.2 eV, it missed the refractive index measured below the gap by 3% on average, while Abbe numbers were about a quarter too high, and absorption near the edge was often only half the measured."}, "notes": ["The onsets share the error of HSE06's gap. In our tests on 150 semiconductors to which it gave 1 to 4 eV, HSE06 missed the measured gap by 0.3 eV on average, and was up to about 1 eV too narrow in ionic ones.", "The remaining notes are on the crystal's structure and ground state.", "The gap in r²SCAN is typically 20 to 30% too narrow, by our tests."], "values": {"refractive_index_at_long_wavelengths": 2.57, "electronic_permittivity": 6.6, "refractive_index_at_589_nm": 2.7, "refractive_index_at_589_nm_by_polarisation": {"at 24° from c": 2.69, "at 6° from a": 2.7, "at 42° from b": 2.7}, "birefringence_at_long_wavelengths": 0.014, "birefringence_at_589_nm": 0.014, "abbe_number": 16, "onset_of_direct_absorption_at_1_per_μm_eV": 3.38, "onset_above_band_gap_eV": 0.55, "onset_of_direct_absorption_at_10_per_μm_eV": 3.9, "direct_absorption_at_589_nm_per_μm": 0, "efficiency_of_an_ideal_solar_cell_0.5_μm_thick_by_direct_absorption_percent": 2.5}, "structure": {"cell": {"a": 8.778, "b": 8.787, "c": 8.788, "alpha": 109.43, "beta": 109.45, "gamma": 109.49}, "sites": [["Zr", "1a", 0, 0, 0], ["Zr", "1a", 0.0086, 0.5193, 0.5016], ["Zr", "1a", 0.0429, 0.2254, 0.7486], ["Zr", "1a", 0.2238, 0.695, 0.9692], ["Zr", "1a", 0.2523, 0.9665, 0.7051], ["Zr", "1a", 0.2632, 0.4754, 0.2249], ["Zr", "1a", 0.284, 0.258, 0.4652], ["Zr", "1a", 0.4683, 0.7306, 0.6819], ["Zr", "1a", 0.4986, 0.4368, 0.9308], ["Zr", "1a", 0.5101, 0.9445, 0.4347], ["Zr", "1a", 0.5323, 0.2269, 0.2615], ["Zr", "1a", 0.7156, 0.1856, 0.961], ["Zr", "1a", 0.7397, 0.9658, 0.2121], ["Zr", "1a", 0.7526, 0.4738, 0.7131], ["Zr", "1a", 0.7825, 0.7568, 0.4586], ["Zr", "1a", 0.9572, 0.7129, 0.1729], ["O", "1a", 0.0149, 0.9683, 0.7528], ["O", "1a", 0.0252, 0.0089, 0.2613], ["O", "1a", 0.2171, 0.7118, 0.2285], ["O", "1a", 0.4823, 0.2143, 0.9899], ["O", "1a", 0.5255, 0.519, 0.7291], ["O", "1a", 0.7929, 0.2456, 0.2444], ["O", "1a", 0.9762, 0.2431, 0.9714], ["O", "1a", 0.9763, 0.4265, 0.7045], ["N", "1a", 0.0291, 0.7391, 0.4437], ["N", "1a", 0.203, 0.4574, 0.4399], ["N", "1a", 0.2399, 0.2012, 0.6711], ["N", "1a", 0.2578, 0.7451, 0.7586], ["N", "1a", 0.2823, 0.2322, 0.1981], ["N", "1a", 0.2941, 0.4863, 0.9876], ["N", "1a", 0.4803, 0.9411, 0.173], ["N", "1a", 0.4917, 0.9882, 0.6867], ["N", "1a", 0.5129, 0.2054, 0.4924], ["N", "1a", 0.522, 0.7008, 0.4526], ["N", "1a", 0.7073, 0.7034, 0.1808], ["N", "1a", 0.7226, 0.9286, 0.945], ["N", "1a", 0.7435, 0.5076, 0.4793], ["N", "1a", 0.7639, 0.4377, 0.9543], ["N", "1a", 0.7898, 0.0246, 0.4901], ["N", "1a", 0.9926, 0.7476, 0.9443]], "relaxed_in": "r²SCAN", "starting_structure": "a calculated one from the Materials Project"}, "ground_state": {"method": "r²SCAN", "program": "dft", "energy_above_hull_meV_per_atom": 0, "magnetic_order": "none"}, "notes_on_the_results": {"notes": ["Every transition is moved up by 0.71 eV, which makes the least direct gap 2.93 eV, as in HSE06. The band gap in HSE06 is 2.83 eV, and without phonons nothing is absorbed between the two.", "The transition across r²SCAN's least direct gap, at Γ, is weak: its Kane energy 2|p|²/m is 0.05 eV, as a mean over polarisations. The first transition at that point whose mean Kane energy is 1 eV or more lies 1.28 eV higher.", "Direct absorption that is under 1 per μm, but can still matter in a thick piece, begins at the least direct gap of 2.93 eV.", "Some polarisation reaches 1 per μm at 3.15 eV, and at 3.46 eV all of them do, a spread of 0.31 eV. The first polarisation lies at 27° from c and the last at 51° from c, 67° apart.", "Up to 10 eV, the mean ε₂, smoothed by 0.1 eV, has a peak of 8.0 at 4.8 eV.", "Sunlight (AM1.5G) offers 2.9 mA/cm² above the band gap of 2.83 eV, of which a film 500 nm thick on a mirror, with no reflection at its front, absorbs 1.1 by direct transitions. With only the radiative loss of a perfect absorber with that gap, a film's efficiency would be 2.5%."]}, "run_times": {"this_property": ["HSE06 single point with band energies (40 atoms, 3×3×3 k-mesh, bands at 7 k-points): 60 s on 32 vCPUs (AMD EPYC).", "r²SCAN single point with independent-particle optics (40 atoms, 48 k-points, 354 bands, k·p interpolation between the k-points): 2.1 min on 16 vCPUs (AMD EPYC).", "r²SCAN single point with independent-particle optics (40 atoms, 48 k-points, 1 k-point for the optics, 136 empty bands): 66 s on 16 vCPUs (AMD EPYC).", "Together these used 84 vCPU-minutes."]}}